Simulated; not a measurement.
{"formula": "V2NiSi2", "space_group": "C2/m", "property": "orbital make-up of the electronic states", "method": {"name": "r²SCAN, with Löwdin's projections of the states", "program": "our DFT code", "known_error": "In our tests on 61 crystals, our DFT code and VASP agreed within 0.05 eV on a centre and 1 point on a share nine times in ten, but another choice of orbitals often changes a share by 10 to 60% of itself, and typically moves a centre by 0.1 eV, or by 0.3 for an early metal's d and 0.7 for a metal's p."}, "notes": ["Our DFT code projects the states on free atoms' orbitals, made orthogonal by Löwdin's method, and our own script averages over energy, so counts and shares are approximate.", "A shell's centre is the mean energy of the middle 80% of its filled states, over all its element's atoms, and its marks are the means around their 10% and 90% points. Its count includes its share of the bonds, so a formally empty shell has one too.", "Energies are from the Fermi level, and states are counted down to −12 eV, or −17 for V 3d and Si 3p. A shell may have gaps between its marks, so its centre is a mean and needn't be a level. Weight in a distant band can pull a mark far out, and the centre too.", "Densities of states are of both spins, and are converged to about 5%, except beside narrow peaks and in dips. Those at the Fermi level are averaged over about 0.1 eV, so beside a steep edge they take in its tail.", "The rest of the states lies in shells that aren't named, such as most elements' outer s, or in no orbital, as between the atoms. Most metals' empty p shells aren't projected on, so their neighbours' counts and shares take in part of that weight."], "caution": "The crystal's structure or ground state is in some doubt; see the notes after the results.", "structure": {"cell": {"a": 9.338, "b": 3.555, "c": 8.701, "beta": 117.98}, "sites": [["V", "4i", 0.0168, 0, 0.1787], ["V", "4i", 0.1903, 0, 0.5989], ["Ni", "4i", 0.2888, 0, 0.1445], ["Si", "4i", 0.3597, 0, 0.9305], ["Si", "4i", 0.4728, 0, 0.6183]], "relaxed_in": "r²SCAN", "starting_structure": "a calculated one from the Alexandria database"}, "values": {"filled_shells": {"V 3d": {"electrons_per_atom": 4.0, "centre_eV": -1.97, "lower_mark_eV": -5.0, "upper_mark_eV": -0.4}, "Ni 3d": {"electrons_per_atom": 8.9, "centre_eV": -2.87, "lower_mark_eV": -4.6, "upper_mark_eV": -1.2}, "Si 3p": {"electrons_per_atom": 3.1, "centre_eV": -4.32, "lower_mark_eV": -7.8, "upper_mark_eV": -1.8}}, "states_at_the_fermi_level_per_eV_per_atom": 0.28, "mean_states_per_eV_per_atom_in_ranges_from_the_fermi_level": {"−1.5 to 0 eV": 0.72, "−0.3 to 0 eV": 0.38, "0 to 0.3 eV": 0.41, "0 to 1.5 eV": 0.83}, "shares_at_the_fermi_level_percent": {"V 3d": 77, "Ni 3d": 12, "Si 3p": 7, "the rest": 4}, "states_at_the_fermi_level_per_eV_per_atom_of_its_element": {"V 3d": 0.54, "Ni 3d": 0.17, "Si 3p": 0.051}}, "ground_state": {"method": "r²SCAN", "program": "our DFT code", "energy_above_hull_meV_per_atom": 86, "magnetic_order": "antiferromagnetic"}, "notes_on_the_results": {"notes": ["Within 1.5 eV of the Fermi level the density of states, per eV and atom and averaged over about 0.1 eV, is highest (1.10) at +0.90 eV. Within 1.5 eV of the Fermi level it is lowest (0.27) at −0.05 eV.", "The remaining notes are on the crystal's structure and ground state.", "Only some starts reach its moments, and DFT often gives such a metal moments that the real one lacks, so this one's may not be real."]}, "run_times": {"this_property": ["Our DFT code, r²SCAN single point with density of states (20 atoms, 400 k-points, 2,527-point k-mesh for the density of states, spin-polarised): 3.2 min on 16 vCPUs (AMD EPYC)."]}}